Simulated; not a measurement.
{"formula": "Dy2Ir3Ge5", "space_group": "Ibam", "property": "orbital make-up of the electronic states", "method": {"name": "r²SCAN, with Löwdin's projections of the states", "program": "our DFT code", "known_error": "In our tests on 61 crystals, our DFT code and VASP agreed within 0.05 eV on a centre and 1 point on a share nine times in ten, but another choice of orbitals often changes a share by 10 to 60% of itself, and typically moves a centre by 0.1 eV, or by 0.3 for an early metal's d and 0.7 for a metal's p."}, "notes": ["Our DFT code projects the states on free atoms' orbitals, made orthogonal by Löwdin's method, and our own script averages over energy, so counts and shares are approximate.", "A shell's centre is the mean energy of the middle 80% of its filled states, over all its element's atoms, and its marks are the means around their 10% and 90% points. Its count includes its share of the bonds, so a formally empty shell has one too.", "Energies are from the Fermi level, and states are counted down to −12 eV, or −17 for Dy 5d, Ge 4s and Ge 4p. A shell may have gaps between its marks, so its centre is a mean and needn't be a level. Weight in a distant band can pull a mark far out, and the centre too.", "Densities of states are of both spins, and are converged to about 5%, except beside narrow peaks and in dips. Those at the Fermi level are averaged over about 0.1 eV, so beside a steep edge they take in its tail.", "The rest of the states lies in shells that aren't named, such as most elements' outer s, or in no orbital, as between the atoms. Most metals' empty p shells aren't projected on, so their neighbours' counts and shares take in part of that weight.", "The d shell of Dy is wide enough to take in part of the neighbours' states, so its weight in the filled states and at the Fermi level can be too high.", "These states are calculated without spin–orbit coupling, which would split Ir 5d.", "The remaining notes are on the crystal's structure and ground state.", "Dy is calculated as trivalent, with its 4f electrons held in the core, so their moment and levels are left out. Its PAW file is pslibrary's, regenerated with an added f projector that was set by agreement with VASP.", "The ground state's values with spin–orbit coupling are our DFT code's without it, plus the changes that VASP finds in r²SCAN, since our DFT code can't add it with our PAW files that hold 4f electrons in the core."], "structure": {"cell": {"a": 10.201, "b": 11.693, "c": 5.989}, "sites": [["Dy", "8j", 0.225, 0.3659, 0], ["Ir", "4a", 0, 0, 0.25], ["Ir", "8j", 0.1119, 0.6422, 0], ["Ge", "4b", 0.5, 0, 0.25], ["Ge", "8g", 0, 0.2236, 0.25], ["Ge", "8j", 0.1615, 0.0983, 0]], "relaxed_in": "r²SCAN", "starting_structure": "a calculated one from the Materials Project"}, "values": {"filled_shells": {"Dy 5d": {"electrons_per_atom": 2.2, "centre_eV": -2.98, "lower_mark_eV": -8.7, "upper_mark_eV": -0.5}, "Ir 5d": {"electrons_per_atom": 8.1, "centre_eV": -3.38, "lower_mark_eV": -5.8, "upper_mark_eV": -1.4}, "Ge 4s": {"electrons_per_atom": 1.4, "centre_eV": -9.42, "lower_mark_eV": -12.0, "upper_mark_eV": -3.9}, "Ge 4p": {"electrons_per_atom": 2.8, "centre_eV": -4.08, "lower_mark_eV": -8.0, "upper_mark_eV": -1.0}}, "states_at_the_fermi_level_per_eV_per_atom": 0.34, "mean_states_per_eV_per_atom_in_ranges_from_the_fermi_level": {"−1.5 to 0 eV": 0.45, "−0.3 to 0 eV": 0.39, "0 to 0.3 eV": 0.33, "0 to 1.5 eV": 0.27}, "shares_at_the_fermi_level_percent": {"Ge 4p": 34, "Ir 5d": 30, "Dy 5d": 24, "Ge 4s": 5, "the rest": 7}, "states_at_the_fermi_level_per_eV_per_atom_of_its_element": {"Dy 5d": 0.4, "Ir 5d": 0.34, "Ge 4s": 0.033, "Ge 4p": 0.23}}, "ground_state": {"method": "r²SCAN", "program": "our DFT code", "energy_above_hull_meV_per_atom": 3, "magnetic_order_without_4f_moments": "none"}, "notes_on_the_results": {"notes": ["Within 1.5 eV of the Fermi level the density of states, per eV and atom and averaged over about 0.1 eV, is highest (0.56) at −1.20 eV. Within 1.5 eV of the Fermi level it is lowest (0.12) at +0.70 eV."]}, "run_times": {"this_property": ["Our DFT code, r²SCAN single point with density of states (20 atoms, 7×7×7 k-mesh, 13×13×13 k-mesh for the density of states): 3.3 min on 16 vCPUs (AMD EPYC)."]}}